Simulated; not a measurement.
{"series": "Ru in place of W at the grain boundaries of WSi2 (C11b)", "what_changes": "the boundary", "about": "These values are gathered from the members' own records, and the series may have further members that aren't given here. A pair of members is compared in the methods that have both. The methods disagree on it if two put it in opposite orders, each by more than any stated margin, and it's otherwise too close to tell if one is within that margin. Signs are counted likewise. A percentage is null where the mean size is within the margin. Agreement between methods doesn't show that they're right.", "quantities": [{"quantity": "segregation energy, in eV: the guest's lowest form at the boundary less its lowest in the bulk, so negative where it's bound", "methods_and_checks": ["r²SCAN relaxations, from a learned potential's search, with the other methods as single points on those structures, scaled to their own lattices. They're at 0 K, with one guest in a small periodic cell. A guest is kept to its named sort of site, in the bulk too, though it may prefer another. In our tests on 6 cases in conducting compounds, twice the area moved the lowest segregation energy by 0.03 eV on average (3% of the mean size, and at most 0.05 eV), and the change in the work of separation by 0.02 eV on average (2% of the mean size, and at most 0.03 eV). Harder searches on other potentials found a form over 0.05 eV lower, in the bulk or at the boundary, in 1 of 20 random cases, and on the faces in 1 of 20. The wider cells were of NiAl, RuAl and TiN, the searches were in those, ZrN and TaN, and neither had a silicide or an antisite. The perfect crystal's energy, from which a segregation energy counts, is corrected to a cell of 432 sites, by a method's own change there, or else by that of r²SCAN (or RPBE, for RPBE+D4). In MoSi2 and WSi2 a defect's energy can converge slowly with the cell's size. So a weak binding's sign may differ at a lower coverage. Too few measurements could be compared to pass or fail our segregation energies in conducting compounds. Against the only one, a loosely measured free energy in NiAl, r²SCAN bound the guest too strongly, by 438% of the measured size."], "members": [{"member": "(103)[010] symmetric tilt boundary", "r²SCAN": -0.39, "PBEsol": -0.44, "RPBE": -0.46}, {"member": "(211) twin boundary", "r²SCAN": -0.74, "PBEsol": -0.72, "RPBE": -0.7}, {"member": "(112)[1-10] symmetric tilt boundary", "r²SCAN": -0.39, "PBEsol": -0.37, "RPBE": -0.36}, {"member": "(114)[1-10] symmetric tilt boundary", "r²SCAN": -1.36, "PBEsol": -1.25, "RPBE": -1.21}], "agreement": {"margin": 0.05, "all methods": {"on_each_member's_sign": {"agree": 4, "disagree": 0}, "on_each_pair's_order": {"agree": 5, "disagree": 0, "too_close_to_tell": 1}}, "PBEsol against r²SCAN": {"on_each_member's_sign": {"agree": 4, "disagree": 0}, "on_each_pair's_order": {"agree": 5, "disagree": 0, "too_close_to_tell": 1}, "mean_difference": 0.025, "mean_absolute_difference_as_percent_of_the_mean_size": 6.9, "mean_absolute_difference_in_changes_between_members_as_percent_of_their_mean_size": 14.7}, "RPBE against r²SCAN": {"on_each_member's_sign": {"agree": 4, "disagree": 0}, "on_each_pair's_order": {"agree": 5, "disagree": 0, "too_close_to_tell": 1}, "mean_difference": 0.0375, "mean_absolute_difference_as_percent_of_the_mean_size": 10.1, "mean_absolute_difference_in_changes_between_members_as_percent_of_their_mean_size": 20.6}}}, {"quantity": "change in the ideal work of separation, in eV for each guest, when the boundary is parted into two free faces, with the guest in its lowest form on or just under either face", "methods_and_checks": ["r²SCAN relaxations, from a learned potential's search, with the other methods as single points on those structures, scaled to their own lattices. They're at 0 K, with one guest in a small periodic cell. A guest is kept to its named sort of site, in the bulk too, though it may prefer another. In our tests on 6 cases in conducting compounds, twice the area moved the lowest segregation energy by 0.03 eV on average (3% of the mean size, and at most 0.05 eV), and the change in the work of separation by 0.02 eV on average (2% of the mean size, and at most 0.03 eV). Harder searches on other potentials found a form over 0.05 eV lower, in the bulk or at the boundary, in 1 of 20 random cases, and on the faces in 1 of 20. The wider cells were of NiAl, RuAl and TiN, the searches were in those, ZrN and TaN, and neither had a silicide or an antisite. Too few measurements could be compared to pass or fail our changes to cohesion in conducting compounds. r²SCAN had the right sign for 0 of 2 guests that mechanical tests find to strengthen NiAl's boundaries, or for 2 of 2 with the guest left where the cut finds it. No other compound was checked."], "members": [{"member": "(103)[010] symmetric tilt boundary", "r²SCAN": -1.67, "PBEsol": -1.48, "RPBE": -1.43}, {"member": "(211) twin boundary", "r²SCAN": -1.18, "PBEsol": -1.14, "RPBE": -1.05}, {"member": "(112)[1-10] symmetric tilt boundary", "r²SCAN": -1.06, "PBEsol": -1.07, "RPBE": -0.98}, {"member": "(114)[1-10] symmetric tilt boundary", "r²SCAN": -0.19, "PBEsol": -0.26, "RPBE": -0.21}], "agreement": {"margin": 0.05, "all methods": {"on_each_member's_sign": {"agree": 4, "disagree": 0}, "on_each_pair's_order": {"agree": 6, "disagree": 0}}, "PBEsol against r²SCAN": {"on_each_member's_sign": {"agree": 4, "disagree": 0}, "on_each_pair's_order": {"agree": 6, "disagree": 0}, "mean_difference": 0.0375, "mean_absolute_difference_as_percent_of_the_mean_size": 7.6, "mean_absolute_difference_in_changes_between_members_as_percent_of_their_mean_size": 18.2}, "RPBE against r²SCAN": {"on_each_member's_sign": {"agree": 4, "disagree": 0}, "on_each_pair's_order": {"agree": 6, "disagree": 0}, "mean_difference": 0.107, "mean_absolute_difference_as_percent_of_the_mean_size": 11.5, "mean_absolute_difference_in_changes_between_members_as_percent_of_their_mean_size": 18.2}}}]}